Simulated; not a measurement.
{"formula": "Mg3In5", "space_group": "I4/mmm", "property": "electric field gradients and quadrupole couplings", "method": {"name": "r²SCAN", "program": "dft", "known_error": "In our tests on 74 crystals, 83 quadrupole couplings of various elements lay typically 10% from the measured ones, and within 25% four times in five, though small ones can be far off."}, "notes": ["The gradients are for atoms at rest. Vzz is the tensor's principal value of largest size. A coupling is the size of eQVzz/h, for the isotope's tabulated quadrupole moment Q (Stone, IAEA, INDC(NDS)-0833, 2021). A site's number counts its element's sites in the structure's order.", "Spin–orbit coupling is left out, which can move the gradients at and beside In. In our tests it moved some heavy elements' by next to nothing, and Bi's in Bi₂Se₃ by over half."], "caution": "Some of these results are doubtful; see the notes after them.", "values": {"sites": {"Mg1": {"Vzz_1e21_V_per_m2": 0.15, "asymmetry": 0.0, "isotope": "25Mg", "quadrupole_coupling_size_MHz": 0.711, "highest_NQR_line_MHz": 0.213}, "Mg2": {"Vzz_1e21_V_per_m2": -0.23, "asymmetry": 0.88, "isotope": "25Mg", "quadrupole_coupling_size_MHz": 1.11, "highest_NQR_line_MHz": 0.299}, "In1": {"Vzz_1e21_V_per_m2": 1.28, "asymmetry": 0.0, "Vzz_axis": "along c", "isotope": "115In", "quadrupole_coupling_size_MHz": 23.9, "highest_NQR_line_MHz": 3.98}, "In2": {"Vzz_1e21_V_per_m2": -4.78, "asymmetry": 0.8, "Vzz_axis": "at 22° to its shortest bond (to Mg)", "isotope": "115In", "quadrupole_coupling_size_MHz": 89.2, "highest_NQR_line_MHz": 14.1}}}, "structure": {"cell": {"a": 6.528, "c": 8.835}, "sites": [["Mg", "2a", 0, 0, 0], ["Mg", "4c", 0, 0.5, 0], ["In", "2b", 0, 0, 0.5], ["In", "8f", 0.25, 0.25, 0.25]], "relaxed_in": "r²SCAN", "starting_structure": "a calculated one, made by putting other elements into a structure from the Materials Project or the Crystallography Open Database and relaxing it with the learned potential PET-OMat"}, "ground_state": {"method": "r²SCAN", "program": "dft", "energy_above_hull_meV_per_atom": 17, "magnetic_order": "none"}, "notes_on_the_results": {"notes": ["At In1, a coarser mesh of k-points changes the gradient by 14%.", "By Löwdin's projections, In1's p orbital along the axis of Vzz holds 0.62 electrons, and the two across it 0.77 each on average; In2's p orbital along the axis of Vzz holds 1.00 electrons, and the two across it 0.73 each on average. These counts move charge from anions to cations, so they compare only between sites with like neighbours, and to about 0.03 electron. In our tests such counts followed large changes of a gradient, but not always those of about 10%.", "At Mg1 and Mg2, a coarser mesh of k-points may change the gradient by up to a quarter, or by 0.04 × 10²¹ V/m² where it is small.", "Where the asymmetry is near 1, Vzz's sign and axis say little.", "The remaining notes are on the crystal's structure and ground state.", "Learned potentials relaxed some other structures of this formula and put them higher, and DFT didn't calculate them, so one may still be lower."]}, "run_times": {"this_property": ["r²SCAN single point with electric field gradients (8 atoms, 13×13×13 k-mesh): 11 s on 16 vCPUs (AMD EPYC).", "r²SCAN single point with electric field gradients (8 atoms, 10×10×10 k-mesh): 19 s on 4 vCPUs (AMD EPYC).", "r²SCAN single point (8 atoms, 8×8×8 k-mesh): 17 s on 4 vCPUs (AMD EPYC).", "Together these used 5.3 vCPU-minutes."]}}